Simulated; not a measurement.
{"formula": "V2AuN", "space_group": "R-3m", "property": "plasma frequency and Fermi velocity", "method": {"name": "r²SCAN", "program": "The DFT code and BoltzTraP2 26.3.1", "known_error": "In our tests on 28 metals, its plasma frequencies missed the measured ones by 13% in the median and were mostly too high, most of all in the magnets Fe and FeSn, at 1.7 and 2.6 times the measured."}, "notes": ["BoltzTraP2 interpolated the bands from 196 irreducible k-points. The sums over the Fermi surface are at 300 K, without spin–orbit coupling. The plasma frequency is Drude's, unscreened. All electrons are taken to have one mean free path λ, which isn't calculated. Correlations that make electrons heavier are left out.", "These are the figures of the magnetic order that is given, and can change much with that order.", "The remaining notes are on the crystal's structure and ground state.", "r²SCAN can give a metal moments that are too large, or that the real one lacks, and can choose the wrong order."], "structure": {"cell": {"a": 2.951, "c": 19.642}, "sites": [["V", "6c", 0, 0, 0.2192], ["Au", "3a", 0, 0, 0], ["N", "3b", 0, 0, 0.5]], "relaxed_in": "r²SCAN", "starting_structure": "a calculated one from the Alexandria database"}, "values": {"plasma_frequency_eV": 3.57, "rms_fermi_velocity_1e5_m_per_s": 3.82, "resistivity_times_mean_free_path_1e-16_ohm_m2": 15.2, "lowest_plasma_frequency_eV": 2.79, "highest_plasma_frequency_eV": 3.91, "resistivity_times_mean_free_path_along_best_axis_1e-16_ohm_m2": 12.1, "resistivity_times_mean_free_path_along_worst_axis_1e-16_ohm_m2": 31.5}, "ground_state": {"method": "r²SCAN", "program": "dft", "energy_above_hull_meV_per_atom": 72, "magnetic_order": "antiferromagnetic"}, "notes_on_the_results": {"notes": ["The plasma frequency is 3.91 eV in the ab plane and 2.79 along c, with a root mean square of 3.57. On their own k-mesh, these sums have 0.41 states per eV and atom at the Fermi level.", "The resistivity times λ is 12.1 × 10⁻¹⁶ Ω m² in the ab plane and 31.5 along c, with a harmonic mean of 15.2."]}, "run_times": {"this_property": ["r²SCAN single point with band energies, 3 runs (8 atoms, 1,323 k-points, spin-polarised): from 11 s (bands at 111 k-points) to 21 s (bands at 320 k-points) on 16 vCPUs, summing to 44 s.", "BoltzTraP2, band interpolation and Boltzmann transport, 2 runs (8 atoms, 14 bands): 5 s (196 irreducible k-points) and 6 s (111 irreducible k-points) on 4 vCPUs (Intel Xeon).", "Together these used 12 vCPU-minutes."]}}